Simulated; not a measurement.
{"title": "Selective deposition: binding and first reactions of MoOCl₄ [tetrachlorooxomolybdenum] on amorphous HfO₂ with 6.7 F per nm²", "notation": "A star marks what is bound to the surface.", "series": [{"series": "Selective deposition: MoOCl₄ [tetrachlorooxomolybdenum] on each surface", "what_changes": "the surface"}, {"series": "Selective deposition: each precursor on amorphous HfO₂ with 6.7 F per nm²", "what_changes": "the precursor"}], "method": {"slab": "The slab was cut from a glass that the learned potential PET-MAD-S 1.6 quenched from the melt, and that r²SCAN+rVV10 relaxed to zero stress. Its lower part is held, and carries three split water molecules. That potential placed the water, and annealed the slab, and r²SCAN+rVV10 then chose among several forms. The top's F atoms took the places of the hydroxyls from four split water molecules. For this record DFT relaxed all but the 49 held atoms of the slab's 97 (Hf₂₈H₆O₅₅F₈), in a periodic cell of 11.05 by 10.82 Å at 92° (1.19 nm²) that is 32.5 Å high.", "dft": "Plane-wave PAW DFT, with a cutoff of 570 eV (around which the plane waves fade out), the Γ point alone, Gaussian smearing of 0.01 eV and a dipole correction. Each gas is one molecule in a box, at the same cutoff. Structures were converged on r²SCAN+rVV10's own forces, to 0.03 eV/Å unless a doubt says otherwise, by our optimiser, in which a learned potential only chooses the next point. Each energy is then a single point with a search for lower electronic states, magnetic ones included. The values in HSE06-D3(BJ), optB88-vdW and rev-vdW-DF2 are such single points on r²SCAN+rVV10's structures, and not those methods' own minima or saddles. ωB97M-V was run only where r²SCAN+rVV10 gives the slab a gap of over 1.2 eV in all the states concerned.", "search_for_poses": "Poses of the whole molecule were proposed by the learned potential PET-MAD-S 1.6.0 and another learned potential, from 208 starts and by brief heating. DFT relaxed 6 of the lowest. The bound state is the lowest that stayed whole, of those and of the reactions' own starts, and a lower one may exist.", "search_for_reactions": "The sorts of reaction were chosen by rule, from the molecule's groups and the face's sites. Each was searched with the potential PET-MAD (PET-MAD-S 1.6, learned from r²SCAN without spin), with D3(BJ) added, from many docked starts at a few sites of each kind and from the lowest poses, by climbing from half-made bonds and by driving them. A second search with a learned potential proposed further paths. DFT followed the likeliest paths of the likeliest sorts, going by their tops and by how firmly their products are held. A product is its own path's, and a lower one may lie at another site. A saddle has a negative curvature in DFT, and was followed down on both sides. No barrier was searched for between the gas, the bound state and a path's own start. A lower path, or another reaction altogether, may exist.", "warnings": "The optimiser's points go through the program's interface for dynamics, which can warn of a trajectory's energy whenever the search jumps to an unrelated structure. A real change of electronic state at a given structure shows against its single point, and is then listed as a doubt.", "states": "All of these are r²SCAN+rVV10's, unless a key names another method. An atom's number is its place in the cell, and a bonded neighbour is any atom within about 1.3 times the sum of the covalent radii, which at a saddle can be a mere contact. Energies count from the surface before the step, with any arriving gas far away. An imaginary wavenumber is from DFT's curvature along a direction that the optimiser's model gave, so its size is a lower limit. A slab's gap and edges are those of the whole thin slab at its k-points, surface states and underside included, so they aren't the material's own. Where a molecule has no bound empty level, its LUMO is a state of its box. The dipole is the whole cell's, and is positive where its positive end is on top. Positions are those of the molecule and the atoms that hold it, with the vacuum along +z."}, "known_errors": ["This method's transition states missed our check against measurements: r²SCAN+rVV10 put 18 of 19, mostly of small molecules on silicon and metals, lower against the gas than experiments do, and was off by 0.38 eV on average (76% of their mean size, or 3.7 decades in a rate at 250 °C), and rev-vdW-DF2 by 0.30 eV (59%). A second check judged r²SCAN+rVV10's mean errors by pass marks that we fixed beforehand. Its measurements are mostly of small molecules, and its desorptions mostly of weakly bound ones, near 200 K. The 55 free-energy barriers to desorption from metals were 22% off, mostly too high, which passes, but is no better than guessing one value for all (rev-vdW-DF2 was 30% off, mostly too low, and misses). Without Au and Ag r²SCAN+rVV10's error is 32%, which would miss. The 31 on bare oxides and graphite were 18% off, which passes (rev-vdW-DF2 was 29% off, and misses). The 20 prefactors of desorption were 1.5 decades off, mostly too high, which only just passes, but is no better than guessing one value for all. The 16 free-energy barriers to a first reaction on metals were 26% off, mostly too low, which misses (rev-vdW-DF2 was 26% off, mostly too low, and misses). The 14 free-energy barriers to a layer's decomposition on metals were 51% off, mostly too high, which misses, and is no better than guessing one value for all (rev-vdW-DF2 was 50% off, and misses). The worst was four times too high, in a perfect layer that left its fragments no free site, and 3 more layers gave no value. The 10 chances that a precursor reacts at a collision were 4.2 decades off, too high in 8, which misses, and is no better than guessing one value for all (rev-vdW-DF2 was 4.0 decades off, too high in 8, and misses). About half of those references are our estimates from the dose that saturates a face, whereas the calculation is for its best site. The 12 chances that H₂ or CH₄ reacts at a collision with a metal were 1.6 decades off, too high in 12, which passes (rev-vdW-DF2 was 1.0 decades off, too high in 10, and passes). The 43 full layers' densities were 27% off, which misses. On metals the outcome was right for 42 of 43 molecules that react on heating, and 18 of 27 that leave whole, which misses. Another 5 of its slowest cases hadn't ended. No rate was checked for a precursor of Mo, Ru or Hf, on a native oxide, or for any precursor on a layer.", "In r²SCAN+rVV10, 39 bound states moved by 0.02 eV on average (1% of the binding), and by 0.2 eV at most. The tops of 34 fastest reactions moved by 0.11 eV (11% of the barrier): four were lower by 0.1 to 0.5 eV, and three were higher, the worst by 0.8 and 1.2 eV. Once a slower reaction's top fell by 0.5 eV, which made it the fastest. Both searches share their potentials and their rules for sites, so they can miss the same path.", "Outside the rates, energies are electronic ones, extrapolated to no smearing, with no zero-point, thermal or entropy terms and no spin–orbit coupling. They hold for this slab and coverage, and the slab's size wasn't varied for this case.", "The face is one ideal slab, without steps, defects or impurities other than any that its description names, and it carries one such molecule in each cell.", "These are calculated steps on ideal slabs, and no forecast of whether or where a film grows, even where the methods agree. A rule that we built on such steps called 22 of 50 published cases of selective deposition rightly (44%), where always saying “no selectivity” gets 25.", "The fluorinated HfO₂ slab isn't in its lowest form. The values here count from the slab as it was prepared, unless they say otherwise."], "doubts": ["This is one patch of 1.2 nm² of one glass, whose sites differ from each other and from other patches'."], "binding": {"value": {"quantity": "adsorption energy, which is negative where it binds. With its sign turned it's the barrier to desorption, if none lies in the way of adsorption", "eV": {"r²SCAN+rVV10": -1.67, "HSE06-D3(BJ)": -1.79, "optB88-vdW": -1.55, "rev-vdW-DF2": -1.29}, "agreement": "The slab's 4 methods with dispersion agree on the sign, and span 0.50 eV, or 30% of r²SCAN+rVV10's value."}, "relaxed_poses_above_the_lowest_in_r²SCAN+rVV10_eV": "0.00, 0.29, 0.34, 0.50, 0.76, 0.79. These are the relaxations' own energies, before any search for a lower magnetic state.", "held_by": "1 bond between its Mo and the face's F and 2 bonds between its Cl and the face's Hf", "shortest_distances_Å": {"its Mo to the face's F": 2.18, "its Cl to the face's Hf": 2.76}, "its_most_stretched_bond": "Mo–Cl, by 5%", "states": {"the surface alone": {"bonded_neighbours_Å": {"Hf74": "O51 1.96, O66 2.03, O58 2.03, F82 2.16, F72 2.18, F95 2.25, F77 2.43", "F77": "Hf73 2.05, Hf74 2.43"}, "bader_charges_e": {"Hf74": 2.78, "F77": -0.78}, "gap_eV": {"r²SCAN+rVV10": 4.34, "HSE06-D3(BJ)": 5.45}, "band_edges_from_the_vacuum_eV": {"r²SCAN+rVV10": {"highest_filled": -7.09, "lowest_empty": -2.74}, "HSE06-D3(BJ)": {"highest_filled": -7.78, "lowest_empty": -2.33}}, "dipole_e_Å": -0.4}, "the free molecule": {"bonded_neighbours_Å": {"Mo98": "O99 1.65, Cl103 2.29, Cl100 2.29, Cl102 2.29, Cl101 2.29", "Cl100": "Mo98 2.29"}, "bader_charges_e": {"Mo98": 2.39, "Cl100": -0.44}, "homo_lumo_gap_eV": {"r²SCAN+rVV10": 1.66, "HSE06-D3(BJ)": 2.49}}, "the bound molecule": {"bonded_neighbours_Å": {"Hf74": "O51 1.96, O66 2.03, O58 2.03, F82 2.19, F72 2.20, F95 2.24, Cl100 2.76", "F77": "Hf73 2.12, Mo98 2.18", "Mo98": "O99 1.65, F77 2.18, Cl101 2.24, Cl103 2.30, Cl100 2.39, Cl102 2.41", "Cl100": "Mo98 2.39, Hf74 2.76"}, "bader_charges_e": {"Hf74": 2.75, "F77": -0.79, "Mo98": 2.47, "Cl100": -0.5, "sum over the atoms from the gas": 0.02}, "gap_eV": {"r²SCAN+rVV10": 0.1, "HSE06-D3(BJ)": 0.88}, "dipole_e_Å": -0.24}}, "vibrations": {"method": "r²SCAN+rVV10, harmonic, with imaginary wavenumbers written as negative", "moving_atoms": "Cl4FMoO", "zero_point_energy_less_the_reactants_eV": 0.03, "wavenumbers_per_cm": [1053, 415, 411, 368, 354, 305, 274, 255, 251, 233, 209, 194, 162, 144, 130, 102, 79, 72, 56, 44, 26]}, "positions_Å": "O51 3.48 13.59 14.54; O58 4.12 10.99 14.55; O66 6.15 12.67 15.16; F72 4.89 14.46 16.66; Hf73 7.55 11.03 15.19; Hf74 4.28 12.47 15.93; F77 6.08 10.36 16.57; F82 3.02 10.83 16.63; F95 2.54 13.51 16.88; Mo98 6.51 10.34 18.70; O99 6.93 10.61 20.28; Cl100 5.04 12.22 18.58; Cl101 4.74 8.98 18.89; Cl102 8.16 11.84 17.79; Cl103 7.93 8.61 18.19"}, "reactions": [{"sort": "scission of its Mo–Cl bond", "equation": "MoOCl₄ → MoOCl₃* + Cl*, with one of the face's O pulled off it and onto the Mo in the product's settled form", "reacting_bonds": {"where_the_path's_search_began": "with the molecule's Mo brought to an O atom bonded to three Hf, and its Cl to a Hf atom bonded to one F and five O, across the bond between those", "bonds_to_form": ["Mo98–O76", "Cl101–Hf73"], "bonds_to_break": ["Mo98–Cl101"], "bonds_free_to_break_or_stay": ["O76–Hf73"]}, "outcome": "Three saddles were found on the path. Another proposed path has a saddle 0.20 eV lower in r²SCAN+rVV10, but was passed over, as its product was poorer or its other stages higher or not found. The product has a lower form, which a learned potential found and DFT relaxed, and the way to it wasn't calculated. The reaction energy is that form's.", "doubts": ["Some of these results are doubtful; see the notes after them."], "values": [{"quantity": "barrier, from the bound molecule to the highest saddle", "eV": {"r²SCAN+rVV10": 0.95, "HSE06-D3(BJ)": 0.98, "optB88-vdW": 0.94, "rev-vdW-DF2": 0.95}, "agreement": "The slab's 4 methods with dispersion span 0.04 eV, or 4% of r²SCAN+rVV10's value."}, {"quantity": "energy of the highest saddle, from the reactants apart", "eV": {"r²SCAN+rVV10": -0.72, "HSE06-D3(BJ)": -0.8, "optB88-vdW": -0.62, "rev-vdW-DF2": -0.34}, "agreement": "The slab's 4 methods with dispersion agree on the sign, and span 0.46 eV, or 64% of r²SCAN+rVV10's value."}, {"quantity": "reaction energy with all the products on the surface, from the reactants apart", "eV": {"r²SCAN+rVV10": -1.96, "HSE06-D3(BJ)": -2.25, "optB88-vdW": -1.79, "rev-vdW-DF2": -1.53}, "agreement": "The slab's 4 methods with dispersion agree on the sign, and span 0.72 eV, or 37% of r²SCAN+rVV10's value."}], "states": [{"state": "the path's start", "is": "a minimum", "energy_eV": -0.92, "lengths_Å": {"Mo98–O76": 3.7, "Cl101–Hf73": 5.03, "Mo98–Cl101": 2.28, "O76–Hf73": 2.12}, "bonded_neighbours_Å": {"Hf73": "O59 1.96, O63 2.03, O76 2.12, O66 2.16, O99 2.40, O67 2.50, F77 2.10", "O76": "Hf69 2.07, Hf73 2.12, Hf60 2.12", "Mo98": "O99 1.68, Cl100 2.25, Cl103 2.28, Cl101 2.28, Cl102 2.31", "Cl101": "Mo98 2.28"}, "bader_charges_e": {"Hf73": 2.73, "O76": -1.34, "Mo98": 2.38, "Cl101": -0.42, "sum over the atoms from the gas": -0.06}, "gap_eV": {"r²SCAN+rVV10": 0.14, "HSE06-D3(BJ)": 0.78}, "dipole_e_Å": -0.08, "other_bonds_since_the_reactants": "Hf73–O99 formed"}, {"state": "saddle 1", "is": "a saddle", "energy_eV": -0.82, "lengths_Å": {"Mo98–O76": 3.05, "Cl101–Hf73": 3.88, "Mo98–Cl101": 2.31, "O76–Hf73": 2.15}, "angles_deg": {"Cl101–Mo98–O76": 79, "Hf73–O76–Mo98": 87, "Mo98–Cl101–Hf73": 67, "O76–Hf73–Cl101": 62}, "imaginary_wavenumber_per_cm": 22, "bonded_neighbours_Å": {"Hf73": "O59 1.97, O63 2.04, O76 2.15, O66 2.16, O99 2.30, O67 2.46, F77 2.10", "O76": "Hf69 2.10, Hf60 2.15, Hf73 2.15", "Mo98": "O99 1.70, Cl103 2.21, Cl100 2.25, Cl101 2.31, Cl102 2.33", "Cl101": "Mo98 2.31"}, "bader_charges_e": {"Hf73": 2.73, "O76": -1.36, "Mo98": 2.38, "Cl101": -0.44, "sum over the atoms from the gas": -0.06}, "gap_eV": {"r²SCAN+rVV10": 0.08, "HSE06-D3(BJ)": 0.75}, "dipole_e_Å": 0.02, "other_bonds_since_the_reactants": "Hf73–O99 formed"}, {"state": "intermediate 1", "is": "a minimum", "energy_eV": -0.99, "lengths_Å": {"Mo98–O76": 2.06, "Cl101–Hf73": 3.8, "Mo98–Cl101": 2.33, "O76–Hf73": 2.35}, "bonded_neighbours_Å": {"Hf73": "O59 1.98, O63 2.02, O66 2.11, O99 2.20, O76 2.35, O67 2.46, F77 2.09", "O76": "Mo98 2.06, Hf69 2.27, Hf60 2.29, Hf73 2.35", "Mo98": "O99 1.75, O76 2.06, Cl103 2.27, Cl100 2.28, Cl101 2.33, Cl102 2.43", "Cl101": "Mo98 2.33"}, "bader_charges_e": {"Hf73": 2.73, "O76": -1.3, "Mo98": 2.48, "Cl101": -0.49, "sum over the atoms from the gas": -0.23}, "gap_eV": {"r²SCAN+rVV10": 0.93, "HSE06-D3(BJ)": 1.77}, "dipole_e_Å": -0.53, "other_bonds_since_the_reactants": "Hf73–O99 and Hf79–Cl102 formed"}, {"state": "saddle 2", "is": "a saddle", "energy_eV": -0.85, "lengths_Å": {"Mo98–O76": 2.13, "Cl101–Hf73": 3.1, "Mo98–Cl101": 2.43, "O76–Hf73": 2.35}, "angles_deg": {"Cl101–Mo98–O76": 83, "Hf73–O76–Mo98": 91, "Mo98–Cl101–Hf73": 69, "O76–Hf73–Cl101": 66}, "imaginary_wavenumber_per_cm": 20, "bonded_neighbours_Å": {"Hf73": "O59 1.99, O63 2.04, O66 2.14, O99 2.20, O76 2.35, O67 2.45, F77 2.11, Cl101 3.10", "O76": "Mo98 2.13, Hf69 2.25, Hf60 2.31, Hf73 2.35", "Mo98": "O99 1.74, O76 2.13, Cl103 2.26, Cl102 2.27, Cl100 2.31, Cl101 2.43", "Cl101": "Mo98 2.43, Hf73 3.10"}, "bader_charges_e": {"Hf73": 2.73, "O76": -1.31, "Mo98": 2.47, "Cl101": -0.55, "sum over the atoms from the gas": -0.22}, "gap_eV": {"r²SCAN+rVV10": 0.96, "HSE06-D3(BJ)": 1.76}, "dipole_e_Å": -0.53, "other_bonds_since_the_reactants": "Hf73–O99 formed"}, {"state": "intermediate 2", "is": "a minimum", "energy_eV": -0.9, "lengths_Å": {"Mo98–O76": 2.0, "Cl101–Hf73": 2.74, "Mo98–Cl101": 2.56, "O76–Hf73": 2.66}, "other_bonds_since_the_reactants": "Hf73–O99 formed"}, {"state": "saddle 3", "is": "a saddle", "energy_eV": -0.72, "lengths_Å": {"Mo98–O76": 1.88, "Cl101–Hf73": 3.09, "Mo98–Cl101": 3.3, "O76–Hf73": 2.91}, "angles_deg": {"Cl101–Mo98–O76": 83, "Hf73–O76–Mo98": 87, "Mo98–Cl101–Hf73": 64, "O76–Hf73–Cl101": 74}, "imaginary_wavenumber_per_cm": 40, "bonded_neighbours_Å": {"Hf73": "O59 1.98, O63 2.01, O66 2.07, O99 2.21, O67 2.41, F77 2.12, Cl101 3.09", "O76": "Mo98 1.88, Hf69 2.23, Hf60 2.47", "Mo98": "O99 1.73, O76 1.88, Cl102 2.21, Cl100 2.30, Cl103 2.30", "Cl101": "Hf71 2.65, Hf73 3.09"}, "bader_charges_e": {"Hf73": 2.73, "O76": -1.15, "Mo98": 2.49, "Cl101": -0.69, "sum over the atoms from the gas": -0.34}, "gap_eV": {"r²SCAN+rVV10": 1.49, "HSE06-D3(BJ)": 2.37}, "dipole_e_Å": -0.62, "other_bonds_since_the_reactants": "Hf71–Cl101 and Hf73–O99 formed"}, {"state": "the path's end", "is": "a minimum", "energy_eV": -1.6, "lengths_Å": {"Mo98–O76": 1.74, "Cl101–Hf73": 2.75, "Mo98–Cl101": 4.21, "O76–Hf73": 3.48}, "bonded_neighbours_Å": {"Hf73": "O59 1.98, O63 2.04, O66 2.10, O67 2.14, O99 2.26, F77 2.17, Cl101 2.75", "O76": "Mo98 1.74, Hf60 2.36, Hf69 2.68", "Mo98": "O99 1.72, O76 1.74, Cl103 2.29, Cl100 2.32, Cl102 2.38", "Cl101": "Hf71 2.65, Hf73 2.75"}, "bader_charges_e": {"Hf73": 2.72, "O76": -0.98, "Mo98": 2.52, "Cl101": -0.7, "sum over the atoms from the gas": -0.58}, "gap_eV": {"r²SCAN+rVV10": 1.49, "HSE06-D3(BJ)": 2.39}, "dipole_e_Å": -0.6, "other_bonds_since_the_reactants": "Hf71–Cl101, Hf73–O99 and Hf79–Cl102 formed, and O67–Hf71 and Hf69–O76 parted"}, {"state": "the settled product", "bonded_neighbours_Å": {"Hf73": "O63 2.03, O59 2.04, O66 2.12, O99 2.14, O67 2.16, F77 2.17, Cl101 2.76", "O76": "Mo98 1.67", "Mo98": "O76 1.67, O99 1.76, Cl100 2.27, Cl103 2.28, Cl102 2.52", "Cl101": "Hf71 2.61, Hf73 2.76"}, "bader_charges_e": {"Hf73": 2.74, "O76": -0.72, "Mo98": 2.52, "Cl101": -0.71}, "gap_eV": {"r²SCAN+rVV10": 2.03, "HSE06-D3(BJ)": 3.05}, "dipole_e_Å": -0.78}], "positions_Å": {"saddle 3": "O59 6.86 -0.39 13.61; Hf60 10.72 1.06 14.00; O63 8.77 1.54 14.52; O66 6.32 1.90 14.96; O67 8.47 -1.87 14.73; Hf69 10.51 -2.30 14.72; Hf71 7.76 -4.06 15.37; Hf73 7.49 0.24 15.37; O76 10.27 -0.43 15.92; F77 5.94 0.35 16.82; Mo98 9.91 -0.09 17.73; O99 8.51 0.81 17.25; Cl100 10.67 -2.21 18.19; Cl101 7.43 -2.22 17.24; Cl102 11.52 1.38 18.07; Cl103 9.14 -0.13 19.90", "the settled product": "O59 7.02 -0.49 13.71; O63 8.77 1.78 14.39; O66 6.31 1.92 14.91; O67 9.60 -0.54 15.05; Hf71 7.61 -4.51 15.27; Hf73 7.70 0.41 15.42; O76 11.25 -0.15 17.58; F77 6.06 0.44 16.84; Hf79 12.87 3.25 15.17; Mo98 10.04 0.72 18.33; O99 8.64 0.89 17.27; Cl100 9.14 -0.87 19.68; Cl101 7.46 -2.16 16.40; Cl102 10.79 2.81 17.13; Cl103 10.69 1.95 20.15"}, "notes_on_the_results": {"doubts": ["Its top has no imaginary vibration among the atoms that were moved, so it's very flat, or needs more of the face to move."]}}, {"sort": "a swap of its Cl for the face's F", "equation": "F* + MoOCl₄ → Cl* + MoOFCl₃", "reacting_bonds": {"where_the_path's_search_began": "in place of a F atom bonded to one Hf", "bonds_to_form": ["Mo98–F97", "Cl100–Hf55"], "bonds_to_break": ["Mo98–Cl100"], "bonds_free_to_break_or_stay": ["F97–Hf55"]}, "outcome": "Two saddles were found on the path.", "values": [{"quantity": "barrier, from the bound molecule to the highest saddle", "eV": {"r²SCAN+rVV10": 1.21, "HSE06-D3(BJ)": 1.27, "optB88-vdW": 1.12, "rev-vdW-DF2": 1.05}, "agreement": "The slab's 4 methods with dispersion span 0.22 eV, or 18% of r²SCAN+rVV10's value."}, {"quantity": "energy of the highest saddle, from the reactants apart", "eV": {"r²SCAN+rVV10": -0.46, "HSE06-D3(BJ)": -0.52, "optB88-vdW": -0.43, "rev-vdW-DF2": -0.23}, "agreement": "The slab's 4 methods with dispersion agree on the sign, and span 0.29 eV, or 63% of r²SCAN+rVV10's value."}, {"quantity": "reaction energy with all the products on the surface, from the reactants apart", "eV": {"r²SCAN+rVV10": -1.46, "HSE06-D3(BJ)": -1.54, "optB88-vdW": -1.3, "rev-vdW-DF2": -1.04}, "agreement": "The slab's 4 methods with dispersion agree on the sign, and span 0.50 eV, or 34% of r²SCAN+rVV10's value."}, {"quantity": "reaction energy with the by-product in the gas, from the reactants apart", "eV": {"r²SCAN+rVV10": 0.13, "HSE06-D3(BJ)": 0.14, "optB88-vdW": 0.16, "rev-vdW-DF2": 0.17}, "agreement": "The slab's 4 methods with dispersion agree on the sign, and span 0.04 eV, or 31% of r²SCAN+rVV10's value."}, {"quantity": "desorption energy of the by-product, which includes the surface's relaxation afterwards, with no barrier searched for", "eV": {"r²SCAN+rVV10": 1.59, "HSE06-D3(BJ)": 1.68, "optB88-vdW": 1.46, "rev-vdW-DF2": 1.21}, "agreement": "The slab's 4 methods with dispersion agree on the sign, and span 0.47 eV, or 30% of r²SCAN+rVV10's value."}], "states": [{"state": "saddle 2", "is": "a saddle", "energy_eV": -0.46, "lengths_Å": {"Mo98–F97": 1.96, "Cl100–Hf55": 2.41, "Mo98–Cl100": 3.44, "F97–Hf55": 2.32}, "angles_deg": {"Cl100–Mo98–F97": 59, "Hf55–F97–Mo98": 139, "Mo98–Cl100–Hf55": 85, "F97–Hf55–Cl100": 77}, "imaginary_wavenumber_per_cm": 38, "bonded_neighbours_Å": {"Hf55": "O81 1.95, F72 2.08, F96 2.10, F70 2.15, F94 2.17, F97 2.32, Cl100 2.41", "F97": "Mo98 1.96, Hf55 2.32", "Mo98": "O99 1.65, F97 1.96, Cl103 2.24, Cl102 2.26, Cl101 2.29", "Cl100": "Hf55 2.41"}, "bader_charges_e": {"Hf55": 2.76, "F97": -0.7, "Mo98": 2.5, "Cl100": -0.66}, "gap_eV": {"r²SCAN+rVV10": 0.29, "HSE06-D3(BJ)": 1.18}, "dipole_e_Å": -0.07}, {"state": "the path's end", "is": "a minimum", "energy_eV": -1.46, "lengths_Å": {"Mo98–F97": 1.83, "Cl100–Hf55": 2.36, "Mo98–Cl100": 5.49, "F97–Hf55": 4.14}, "bonded_neighbours_Å": {"Hf55": "O81 1.95, F72 2.02, F96 2.08, F94 2.14, F70 2.15, Cl100 2.36", "F97": "Mo98 1.83", "Mo98": "O99 1.65, F97 1.83, F77 2.17, Cl101 2.29, Cl102 2.38, Cl103 2.38", "Cl100": "Hf55 2.36"}, "bader_charges_e": {"Hf55": 2.73, "F97": -0.54, "Mo98": 2.64, "Cl100": -0.64}, "gap_eV": {"r²SCAN+rVV10": 0.18, "HSE06-D3(BJ)": 1.06}, "dipole_e_Å": -0.34, "other_bonds_since_the_reactants": "Hf73–Cl103, Hf74–Cl102 and F77–Mo98 formed"}, {"state": "the surface after the step", "is": "a minimum", "lengths_Å": {"Cl100–Hf55": 2.35}, "bonded_neighbours_Å": {"Hf55": "O81 1.94, F72 2.06, F96 2.09, F70 2.14, F94 2.15, Cl100 2.35", "Cl100": "Hf55 2.35"}, "bader_charges_e": {"Hf55": 2.73, "Cl100": -0.63}, "gap_eV": {"r²SCAN+rVV10": 4.35, "HSE06-D3(BJ)": 5.45}, "band_edges_from_the_vacuum_eV": {"r²SCAN+rVV10": {"highest_filled": -7.21, "lowest_empty": -2.86}, "HSE06-D3(BJ)": {"highest_filled": -7.9, "lowest_empty": -2.45}}, "dipole_e_Å": -0.48}]}], "other_sorts_that_were_searched": [{"sort": "insertion of its Mo=O into the face's bond to F", "equation": "F* + MoOCl₄ → MoOFCl₄*, bound by one of its O in the place of that F", "outcome": "The potential ranked it behind those above, so DFT didn't follow it."}], "rates": {"about": "Rates are by transition-state theory, from each named method's energies on r²SCAN+rVV10's structures, with a value for each temperature. The spread is the range of the methods' logarithms. rev-vdW-DF2 and optB88-vdW are close kin, so their agreement shows little. Gases are ideal, with their translation, rigid rotation, symmetry number and spin. Calculated vibrations are r²SCAN+rVV10's harmonic ones, of the whole molecule and of the surface's light atoms that it engages. A small imaginary one counts as real, and any under 50 cm⁻¹ is raised to that. Estimated vibrations come from a rule of ours, which turns a gas's rigid motions into soft vibrations and is fitted to calculated ones, so their prefactors are only typical ones. On 919 calculated states, most of them outside that fit, it misses the free energy's thermal part by 12% on average (about 13-fold in a rate at 280 °C), and by far more with bulky ligands, so it's shifted to match a like calculated state where there is one. Every site is taken to cover 0.2 nm², to match the calculated one, to ignore its neighbours and to trap each molecule that strikes it while it's empty. Desorption follows from that by detailed balance. “At once” marks a constant over kT/h, about 10¹³ s⁻¹, where this theory fails and no spread is given. A reaction's rate is how fast an unreacted site is converted for good, if that were its only reaction. A product can fall back until its by-product leaves, or until a further step uses it up, which is assumed to take a second. Only the time that a site spends unreacted is counted, so a rate can exceed that step's. The rate includes the wait for a molecule, so it can't exceed the collisions, and methods that all reach that limit may still differ on the barrier. Tunnelling, other conformers and a weakly bound molecule's free gliding are left out, so the spread isn't the whole error. These are single steps on an ideal face, and not rates of growth.", "celsius": [150, 250, 350, 450], "gas_pressure_Pa": 10, "log10_collisions_with_a_site_per_second": [4.2, 4.2, 4.1, 4.1], "the_whole_molecule": {"vibrations": "calculated", "entropy_of_adsorption_J_per_mol_K_at_250_C_and_1_bar": -187, "desorption": {"log10_prefactor_per_second_at_250_C": 17.7, "arrhenius_activation_energy_eV_at_250_C": {"r²SCAN+rVV10": 1.56, "rev-vdW-DF2": 1.18, "optB88-vdW": 1.44, "HSE06-D3(BJ)": 1.67}, "log10_rate_constant_per_second": {"r²SCAN+rVV10": [-0.9, 2.7, 5.1, 6.8], "rev-vdW-DF2": [3.7, 6.4, 8.2, 9.4], "optB88-vdW": [0.5, 3.8, 6.0, 7.6], "HSE06-D3(BJ)": [-2.3, 1.6, 4.1, 6.0], "spread": [6.0, 4.8, 4.1, 3.4]}}, "log10_share_of_sites_taken_if_it_did_not_react": {"r²SCAN+rVV10": [0.0, 0.0, -1.0, -2.7], "rev-vdW-DF2": [-0.1, -2.2, -4.0, -5.4], "optB88-vdW": [0.0, -0.2, -1.9, -3.5], "HSE06-D3(BJ)": [0.0, 0.0, -0.3, -1.9], "spread": [0.1, 2.2, 3.7, 3.5]}}, "reactions": [{"equation": "MoOCl₄ → MoOCl₃* + Cl*, with one of the face's O pulled off it and onto the Mo in the product's settled form", "note": "By r²SCAN+rVV10 at 350 °C its product mostly falls back, so its rate rests on the assumed further step, and would be higher if that is quicker.", "vibrations": "calculated and estimated", "over_its_transition_state_from_the_bound_molecule": {"log10_prefactor_per_second_at_250_C": 12.8, "arrhenius_activation_energy_eV_at_250_C": {"r²SCAN+rVV10": 0.95, "rev-vdW-DF2": 0.95, "optB88-vdW": 0.94, "HSE06-D3(BJ)": 0.99}, "log10_rate_constant_per_second": {"r²SCAN+rVV10": [1.5, 3.6, 5.1, 6.2], "rev-vdW-DF2": [1.5, 3.7, 5.1, 6.2], "optB88-vdW": [1.6, 3.8, 5.2, 6.3], "HSE06-D3(BJ)": [1.0, 3.3, 4.8, 5.9], "spread": [0.6, 0.5, 0.4, 0.4]}}, "log10_reverse_rate_constant_per_second": {"r²SCAN+rVV10": [-2.8, 0.0, 1.9, 3.3], "rev-vdW-DF2": [-2.2, 0.5, 2.3, 3.7], "optB88-vdW": [-2.1, 0.6, 2.4, 3.7], "HSE06-D3(BJ)": [-5.4, -2.1, 0.2, 1.8], "spread": [3.3, 2.7, 2.2, 1.9]}, "log10_rate_of_first_reaching_its_product_per_site_per_second": {"r²SCAN+rVV10": [1.5, 3.5, 3.8, 3.4], "rev-vdW-DF2": [1.4, 1.5, 1.1, 0.8], "optB88-vdW": [1.6, 3.5, 3.3, 2.7], "HSE06-D3(BJ)": [1.0, 3.2, 4.0, 3.8], "spread": [0.6, 2.0, 2.9, 3.0]}, "log10_rate_per_site_per_second_if_it_were_the_only_reaction": {"r²SCAN+rVV10": [1.5, 3.3, 2.2, 0.2], "rev-vdW-DF2": [1.4, 0.8, -1.3, -2.8], "optB88-vdW": [1.6, 2.9, 0.9, -1.0], "HSE06-D3(BJ)": [1.0, 3.2, 3.8, 2.2], "spread": [0.6, 2.5, 5.1, 5.0]}}, {"equation": "F* + MoOCl₄ → Cl* + MoOFCl₃", "vibrations": "calculated and estimated", "over_its_transition_state_from_the_bound_molecule": {"log10_prefactor_per_second_at_250_C": 12.8, "arrhenius_activation_energy_eV_at_250_C": {"r²SCAN+rVV10": 1.21, "rev-vdW-DF2": 1.06, "optB88-vdW": 1.12, "HSE06-D3(BJ)": 1.27}, "log10_rate_constant_per_second": {"r²SCAN+rVV10": [-1.6, 1.2, 3.0, 4.4], "rev-vdW-DF2": [0.2, 2.6, 4.2, 5.4], "optB88-vdW": [-0.6, 2.0, 3.7, 5.0], "HSE06-D3(BJ)": [-2.3, 0.6, 2.5, 4.0], "spread": [2.5, 2.0, 1.7, 1.4]}}, "log10_reverse_rate_constant_per_second": {"r²SCAN+rVV10": [0.7, 3.1, 4.7, 5.9], "rev-vdW-DF2": [3.0, 4.9, 6.3, 7.2], "optB88-vdW": [2.3, 4.3, 5.8, 6.8], "HSE06-D3(BJ)": [0.4, 2.8, 4.5, 5.7], "spread": [2.6, 2.1, 1.8, 1.5]}, "desorption_of_its_by_product": {"log10_prefactor_per_second_at_250_C": 18.4, "arrhenius_activation_energy_eV_at_250_C": {"r²SCAN+rVV10": 1.52, "rev-vdW-DF2": 1.14, "optB88-vdW": 1.39, "HSE06-D3(BJ)": 1.61}, "log10_rate_constant_per_second": {"r²SCAN+rVV10": [0.3, 3.8, 6.1, 7.8], "rev-vdW-DF2": [4.8, 7.4, 9.2, 10.4], "optB88-vdW": [1.8, 5.0, 7.2, 8.7], "HSE06-D3(BJ)": [-0.8, 2.9, 5.4, 7.2], "spread": [5.6, 4.5, 3.8, 3.2]}}, "log10_chance_that_a_colliding_molecule_reacts_before_it_leaves": {"r²SCAN+rVV10": [-1.2, -1.6, -2.1, -2.4], "rev-vdW-DF2": [-3.4, -3.7, -3.9, -4.0], "optB88-vdW": [-1.6, -1.9, -2.3, -2.6], "HSE06-D3(BJ)": [-0.6, -1.3, -1.6, -2.0], "spread": [2.8, 2.4, 2.3, 2.0]}, "log10_rate_per_site_per_second_if_it_were_the_only_reaction": {"r²SCAN+rVV10": [-2.0, 1.1, 2.0, 1.7], "rev-vdW-DF2": [0.1, 0.4, 0.2, 0.1], "optB88-vdW": [-1.1, 1.7, 1.8, 1.5], "HSE06-D3(BJ)": [-2.8, 0.3, 2.2, 2.1], "spread": [2.9, 1.4, 2.0, 2.0]}}]}, "run_times": ["placing of the adsorbate's starts, by geometry alone: 3 s on 4 vCPUs (AMD EPYC).", "relaxations with a learned potential, and not DFT, 2 runs (103 atoms): 2 to 28 s each on one shared H100.", "anneals by molecular dynamics, and relaxations with a learned potential, and not DFT, 3 runs (97 to 103 atoms): 33 to 69 s each on one shared H100.", "search for poses with the learned potential PET-MAD-S 1.6.0 and D3 (103 atoms): 748 s on 16 vCPUs (Intel Xeon).", "r²SCAN+rVV10 relaxation, with the learned potential PET-MAD choosing the steps, 12 runs (97 to 103 atoms): 40 to 267 s each on 16 vCPUs (AMD EPYC, Intel Xeon).", "r²SCAN+rVV10 single point, with a search for lower electronic states, 19 runs (97 to 103 atoms): 108 to 1,525 s each on 16 vCPUs (AMD EPYC, Intel Xeon).", "r²SCAN+rVV10 relaxation of a molecule in the DFT code, with the learned potential PET-MAD choosing the steps, 2 runs (6 atoms): 23 to 60 s each on 8 vCPUs (AMD EPYC).", "r²SCAN+rVV10 single point of a molecule in the DFT code, with a search for lower electronic states, 2 runs (6 atoms): 49 to 71 s each on 8 vCPUs (AMD EPYC, Intel Xeon).", "search for the step's paths with the learned potential PET-MAD and D3(BJ), 3 runs (103 atoms): 4,577 to 8,702 s each on 16 vCPUs (AMD EPYC).", "first guesses at the step's saddles with the learned potential PET-MAD and D3(BJ), 3 runs (103 atoms): 263 to 750 s each on 16 vCPUs (AMD EPYC, Intel Xeon).", "searches for saddles and their ends with a learned potential, and not DFT, 9 runs (103 atoms): 17 to 388 s each on one shared H100.", "turning groups about their bonds, with no energies, 3 runs: 2 to 3 s each on 4 vCPUs (AMD EPYC).", "checks of the proposed structures with the learned potential PET-MAD and D3(BJ), 3 runs (103 atoms): 275 to 546 s each on 8 vCPUs (AMD EPYC).", "r²SCAN+rVV10 search for saddles and their ends in the DFT code, with the learned potential PET-MAD choosing the steps, 2 runs (103 atoms): 1,444 to 3,617 s each on 32 vCPUs (AMD EPYC, Intel Xeon).", "rev-vdW-DF2 single point, with a search for lower electronic states, 3 runs (97 to 103 atoms): 67 to 648 s each on 16 vCPUs (AMD EPYC, Intel Xeon).", "optB88-vdW single point, with a search for lower electronic states, 3 runs (97 to 103 atoms): 64 to 436 s each on 16 vCPUs (AMD EPYC, Intel Xeon).", "HSE06-D3(BJ) single point, with a search for lower electronic states, 3 runs (97 to 103 atoms): 635 to 1,595 s each on 16 vCPUs (AMD EPYC, Intel Xeon).", "ωB97M-V single point, with a search for lower electronic states (103 atoms): 3,215 s on 16 vCPUs (Intel Xeon).", "rev-vdW-DF2 single point of a molecule in the DFT code, with a search for lower electronic states, 2 runs (6 atoms): 23 to 36 s each on 8 vCPUs (AMD EPYC, Intel Xeon).", "optB88-vdW single point of a molecule in the DFT code, with a search for lower electronic states, 2 runs (6 atoms): 24 to 36 s each on 8 vCPUs (AMD EPYC, Intel Xeon).", "HSE06-D3(BJ) single point of a molecule in the DFT code, with a search for lower electronic states, 2 runs (6 atoms): 30 to 36 s each on 8 vCPUs (AMD EPYC, Intel Xeon).", "rev-vdW-DF2 single points on 6 structures in the DFT code, with a search for lower electronic states, 2 runs (103 atoms): 375 to 945 s each on 16 vCPUs (AMD EPYC, Intel Xeon).", "optB88-vdW single points on 6 structures in the DFT code, with a search for lower electronic states, 2 runs (103 atoms): 949 to 2,055 s each on 16 vCPUs (AMD EPYC, Intel Xeon).", "HSE06-D3(BJ) single points on 6 structures in the DFT code, with a search for lower electronic states, 2 runs (103 atoms): 4,597 to 6,979 s each on 16 vCPUs (AMD EPYC).", "r²SCAN+rVV10 force constants by finite differences in the DFT code, 8 runs (97 to 103 atoms): 106 to 1,780 s each on 16 vCPUs (AMD EPYC, Intel Xeon).", "r²SCAN+rVV10 force constants by finite differences in the DFT code (6 atoms): 159 s on 8 vCPUs (AMD EPYC)."]}